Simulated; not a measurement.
{"formula": "Ni5Pt3", "space_group": "Cmmm", "property": "magnetic ground state among collinear orders", "method": {"name": "r²SCAN", "program": "dft", "known_error": "On metals of V to Ni other than oxides and halides in our tests, it told rightly whether a magnet has a net moment or is an antiferromagnet in 82 of 96, made strong magnets' net moments 14% too large on average, and gave moments to 13 of 22 that have no magnetic order. Its competing phases and elements may have used one too. Put on one zero, their energies agreed within 0.13 meV per atom in nine of ten, but about one magnetic run in fifty ended in another state."}, "notes": ["The moments are spins alone, and a site's is that within a sphere whose radius is about 0.4 of its atom's shortest bond.", "A label such as Ni1 counts that element's sites, in the structure's order.", "The values with spin–orbit coupling rest on a further run, with no atom moved and the spins started along c. All the others leave it out.", "Moments that are too large can reverse the polarisation's sign, as they do in iron.", "In our tests r²SCAN made most magnetic metals' net moments too large, a few by over half. A weak moment can be several times too large, and even a large one may not be real."], "caution": "Some of these results are doubtful; see the notes after them.", "values": {"magnetic_order": "ferromagnetic", "kind_of_order_is_decided_in_this_method": true, "net_moment_μB_per_formula_unit": 5.46, "magnetisation_T": 0.63, "site_moments_μB": {"Ni1": 0.94, "Ni2": 0.92, "Ni3": 0.94, "Pt1": 0.41, "Pt2": 0.39}, "spin_polarisation_at_fermi_level_percent": -71, "with_spin_orbit": {"sizes_of_spin_moments_μB": {"Ni": 0.93, "Pt": 0.38}, "net_spin_moment_μB_per_formula_unit": 5.39}, "without_it_on_the_same_k_points": {"sizes_of_spin_moments_μB": {"Ni": 0.95, "Pt": 0.39}, "net_spin_moment_μB_per_formula_unit": 5.52}, "list_of_orders": [{"order": "parallel spins", "energy_meV_per_magnetic_atom": 0}, {"order": "spins opposed in all of the Ni3–Ni3 pairs at 3.60 Å (0.9 μB on only 4/5 of the Ni and no moment on Pt)", "energy_meV_per_magnetic_atom": 67}, {"order": "spins opposed in none of the Ni1–Ni2 pairs at 2.59 Å, half of the Ni1–Ni3 pairs at 2.60 Å and all of the Ni3–Ni3 pairs at 3.60 Å (no moment on Pt)", "energy_meV_per_magnetic_atom": 75}]}, "structure": {"cell": {"a": 7.197, "b": 7.467, "c": 3.736}, "sites": [["Ni", "2a", 0, 0, 0], ["Ni", "4e", 0.25, 0.25, 0], ["Ni", "4h", 0.2504, 0, 0.5], ["Pt", "2b", 0.5, 0, 0], ["Pt", "4j", 0, 0.2387, 0.5]], "relaxed_in": "r²SCAN", "starting_structure": "a calculated one from the Alexandria database"}, "ground_state": {"method": "r²SCAN", "program": "dft", "energy_above_hull_meV_per_atom": 13}, "notes_on_the_results": {"notes": ["By their coarse meshes of k-points, the list's energies can be several meV off.", "The polarisation is averaged over about 0.1 eV, and is negative since it favours the minority spin.", "This is the lowest state found from 39 collinear starts. The list's distances and energies, per Ni, are from rougher runs with fewer k-points, on the structure relaxed from parallel spins. With the two compared states relaxed and with the full k-points, the best other state (spins opposed in half of the Ni1–Ni2 pairs at 2.59 Å, half of Ni1–Ni3 at 2.60 Å and all of Ni3–Ni3 at 3.60 Å) lies 62 meV per Ni higher. The list leaves out further states, from +76 up."]}}